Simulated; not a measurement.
{"property": "hyperfine couplings of a paramagnetic defect, as ESR and ENDOR would see them", "host": "silicon", "formula": "Si", "defect": "In on a site of Si next to an interstitial C", "symbol": "In_Si–C_i", "charge": 0, "spin_S": "1/2", "method": "Every coupling is calculated by DFT, and not measured, in the plane-wave PAW program VASP 6.6.1 (a patched build), with the tensors as in Szász, Hornos, Marsman and Gali (Phys. Rev. B 88, 075202). Each is under its method's name: the screened hybrid HSE06; DD-PBE0, an unscreened hybrid with a share of 1/ε∞ = 0.089 of exact exchange (with ε∞ from HSE06 in our DFT code); the meta-GGA r²SCAN; or the GGA PBEsol. With less exact exchange a trapped carrier tends to spread further. The cell has 216 sites, on r²SCAN's lattice from our DFT code, with the Γ point alone, a cutoff of 400 eV and the PAW files C, In and Si_GW. The starting structure and the spin came from an earlier search over sites, shapes and spins, in r²SCAN and HSE06 in our DFT code. HSE06 relaxed it at that spin, aiming at forces under 0.05 eV/Å. Each method was then made self-consistent at that one structure and spin, from HSE06's orbitals. To show the one k-point's error, which is probably smaller in the hybrids, PBEsol was also run on a 2×2×2 Monkhorst–Pack mesh. The contact term includes VASP's perturbative term for the core's polarisation at C, which VASP finds with a GGA's potential in every method. It leaves out the frozen core's polarisation at In and Si. No quadrupole coupling is given for In, as the field gradient there depends too much on the PAW file or on spin–orbit coupling. The calculation is scalar-relativistic, with no spin–orbit coupling, and so has no g shift and no orbital term. It has no vibrations either. Nuclear spins, moments and abundances are from EasySpin's table, after Stone (IAEA INDC(NDS)-0658 and 0650).", "lab_check": "For nuclei other than transition-metal guests' own, the method passed its check against 73 measured couplings of 45 centres: HSE06's median error in a coupling's size was 7%, with 65 within 30%. DD-PBE0's was 7%, r²SCAN's 10% and PBEsol's 19%. HSE06's median error in 16 measured quadrupole couplings' sizes was 8%, and 58 of 71 centres had the point group of their source's model. Signs weren't checked, and many of the measured values were read from abstracts or from others' tables. Another 8 measured centres have no finished calculation.", "known_error": "In tests in HSE06 on a few centres, the largest coupling of the atom with the most spin changed by up to 7% in a cell twice as large (5 centres, in SiC, AlN, Si₃N₄ and HfO₂), by up to 3% with a higher cutoff and finer grids (9 centres), and by under 1% when relaxed further (10). In the first two of those tests, weaker couplings changed by up to 11% and 6%. All of those were at the Γ point. For five more centres in smaller cells of InGaZnO₄, In₂O₃ and ZnO, three of them at a mean-value point, the higher cutoff and finer grids changed none by over 4%. In narrower gaps the spin reaches further, and the errors are larger: for Se⁺ in Si, in PBEsol, 512 sites on a mesh changed the nearest Si's coupling by about 20%, and a weaker one by over a factor of two. Each PAW file was tested on a few small radicals or free ions, against all-electron X2C in PySCF in the same functional, with the coupling's operator by our own code. Each isotope below has VASP's error in a for the worst test with s-like spin, and for the worst with pure p or d spin, whose a comes from polarisation alone, where there was such a test. Those errors are percentages of the all-electron HSE06 value, and a positive one lies on the side away from zero. With p or d spin, much of r²SCAN's and PBEsol's difference from HSE06 in a is this error in the core's treatment, so b and the atoms' spins compare the functionals more fairly. The field gradients weren't tested in that way. Quadrupole couplings of B, Zn, Ga, Ge and In may be somewhat off. Searching 61 defects again, with three times the random moves, found a lower state at 7 of their 183 stable charges (4%).", "definitions": "Couplings are for H = S·A·I, with the state's whole spin S, and include the sign of the isotope's magnetic moment. The isotropic part a is the contact term. The axial part b is half of the dipolar principal value of largest size, so an axial tensor has a + 2b along its axis and a − b across it. At g = 2, 28.0 MHz splits a line by 1 mT. Vzz is the electric field gradient's principal value of largest size, and η is |Vxx − Vyy|/|Vzz|. In the methods other than HSE06, b and Vzz are from the principal values whose axes lie nearest to HSE06's. An atom's spin is the net spin, in electrons, of all the space that is nearer to it than to any other atom, so a vacancy's is shared among its neighbours. The parts by angular momentum are those within its PAW sphere, which misses much of a diffuse orbital and can take in some of a neighbour's. Places are in Å from the defect's middle. They and the axes are in the Cartesian frame of the primitive cell below. A small v is a vacancy.", "notes": ["In PBEsol the largest coupling of the atom with the most spin differs between the one k-point and the mesh by 49% of the larger, so the other methods' values may be rough too."], "structure_in_HSE06": {"in_words": "One C lies between the sites, with 3 Si at 1.80 to 1.83 Å. One In lies 0.34 Å from a 4-fold site of Si, with 5 Si at 2.54 to 3.02 Å. Those two atoms are 3.92 Å apart. Of the host's other atoms, these have drawn apart: Si–Si from 2.36 to 3.28 Å.", "atoms_as_element_x_y_z_spin": ["C -1.32 1.32 -0.58 0.56", "In 1.32 -1.32 0.58 0.00", "Si -0.79 0.79 1.05 0.01", "Si -2.55 2.55 -1.09 0.01", "Si -0.12 0.12 -1.25 0.01", "Si 3.02 -0.07 2.00 0.00", "Si 0.07 -3.02 2.00 0.00", "Si 2.86 -2.86 -0.90 0.00", "Si -3.96 1.15 -2.32 0.04", "Si -1.15 3.96 -2.32 0.04"]}, "spin_on_all_atoms_by_element": {"HSE06": {"C": 0.56, "In": 0.0, "Si": 0.44}, "DD-PBE0": {"C": 0.47, "In": 0.0, "Si": 0.53}, "r²SCAN": {"C": 0.53, "In": 0.0, "Si": 0.47}, "PBEsol": {"C": 0.21, "In": 0.01, "Si": 0.79}, "PBEsol on the mesh": {"C": 0.4, "In": 0.0, "Si": 0.6}}, "isotopes": {"¹³C": {"I": "1/2", "γ/2π_MHz/T": 10.708, "natural_abundance_percent": 1.07, "tests_on_radicals": {"with s-like spin": {"all_electron_a_in_HSE06_MHz": 288, "VASP's_error_percent": {"HSE06": 1, "r²SCAN": 9, "PBEsol": 5}}, "with pure p spin": {"all_electron_a_in_HSE06_MHz": 83.2, "VASP's_error_percent": {"HSE06": 5, "r²SCAN": 40, "PBEsol": 19}}, "VASP's_error_in_b_in_HSE06_percent": 3}}, "¹¹⁵In": {"I": "9/2", "γ/2π_MHz/T": 9.386, "Q_barn": 0.77, "natural_abundance_percent": 95.71, "tests_on_radicals": {"with s-like spin": {"all_electron_a_in_HSE06_MHz": 3007, "VASP's_error_percent": {"HSE06": -1, "r²SCAN": 1, "PBEsol": 4}}, "with pure p spin": {"all_electron_a_in_HSE06_MHz": -489, "VASP's_error_percent": {"HSE06": 8, "r²SCAN": 53, "PBEsol": 2}}, "VASP's_error_in_b_in_HSE06_percent": 2}}, "²⁹Si": {"I": "1/2", "γ/2π_MHz/T": -8.465, "natural_abundance_percent": 4.6832, "tests_on_radicals": {"with s-like spin": {"all_electron_a_in_HSE06_MHz": -416, "VASP's_error_percent": {"HSE06": 1, "r²SCAN": -5, "PBEsol": 2}}, "with pure p spin": {"all_electron_a_in_HSE06_MHz": -145, "VASP's_error_percent": {"HSE06": 3, "r²SCAN": -15, "PBEsol": 8}}, "VASP's_error_in_b_in_HSE06_percent": -1}}}, "about_the_shells": "No symmetry was imposed on the runs. The approximate point group has those of the crystal's operations that keep the nearby atoms within 0.07 Å (0.2 Å in a flexible network, if its bonds match), and the main spins and their couplings within 15%, in HSE06 or on a mesh if one was run. Spins and tensors are averaged over it, since the supercell and its k-point often have less symmetry than the defect. Where they split like nuclei by more than that, the group found is too low. A shell is the nuclei of one element that lie about as far from the defect's middle and whose principal values match within about 5% of the largest, by symmetry or by chance. Its values are their mean, and its place, neighbours and axis are those of one of them. Only the defect's own atoms, those with the most spin and the most strongly coupled are given, and none that lies nearly as close to the defect's image in the next cell. The values are for one frozen structure, whose spin can be gathered on fewer atoms than ESR finds. A real centre that hops or tunnels between like distortions shows their average, and one on another of the host's sites may differ.", "approximate_point_group": "Cs", "shells": [{"nucleus": "¹³C", "count": 1, "role": "the defect's own and the one with the most spin in HSE06", "caution": "Some of these results are doubtful; see the notes after them.", "place_Å": "-1.32 1.32 -0.58", "neighbours": "3 Si at 1.80 to 1.83 Å", "spin_on_each_atom": {"HSE06": 0.557, "DD-PBE0": 0.466, "r²SCAN": 0.531, "PBEsol": 0.208, "PBEsol on the mesh": 0.399}, "spin_in_its_sphere_in_HSE06": {"s": 0.017, "p": 0.28}, "isotropic_a_MHz": {"HSE06": 56.5, "DD-PBE0": 40.8, "r²SCAN": 97.1, "PBEsol": 16.1, "PBEsol on the mesh": 32.7}, "core's_part_of_a_in_HSE06_MHz": -58.2, "axial_b_MHz": {"HSE06": 49.0, "DD-PBE0": 41.6, "r²SCAN": 48.5, "PBEsol": 18.1, "PBEsol on the mesh": 34.9}, "principal_values_in_HSE06_MHz": [154, 8.19, 6.93], "axis_of_b_in_HSE06": "0.71 0.71 0.00", "notes_on_the_results": {"caution": ["Between the one k-point and the mesh, PBEsol differs by over a third in this shell's largest hyperfine coupling, so every method is rough there."]}}, {"nucleus": "¹¹⁵In", "count": 1, "role": "the defect's own", "caution": "Some of these results are doubtful; see the notes after them.", "place_Å": "1.32 -1.32 0.58", "from_the_nearest_atom_with_the_most_spin_Å": 3.92, "neighbours": "5 Si at 2.54 to 3.02 Å", "spin_on_each_atom": {"HSE06": 0.0, "DD-PBE0": 0.0, "r²SCAN": 0.0, "PBEsol": 0.007, "PBEsol on the mesh": 0.001}, "spin_in_its_sphere_in_HSE06": {"p": -0.001, "d": 0.001}, "isotropic_a_MHz": {"HSE06": -3.04, "DD-PBE0": -6.44, "r²SCAN": -3.39, "PBEsol": -13.5, "PBEsol on the mesh": -7.54}, "axial_b_MHz": {"HSE06": 0.7, "DD-PBE0": 0.44, "r²SCAN": 0.6, "PBEsol": -2.37, "PBEsol on the mesh": 0.37}, "principal_values_in_HSE06_MHz": [-4.1, -3.38, -1.63], "axis_of_b_in_HSE06": "-0.09 0.09 0.99", "notes_on_the_results": {"caution": ["Between the one k-point and the mesh, PBEsol differs by over a third in this shell's largest hyperfine coupling, so every method is rough there."]}}, {"nucleus": "²⁹Si", "count": 2, "place_Å": "-2.54 -0.36 2.06", "from_the_nearest_atom_with_the_most_spin_Å": 3.36, "neighbours": "4 Si at 2.32 to 2.36 Å", "spin_on_each_atom": {"HSE06": 0.043, "DD-PBE0": 0.04, "r²SCAN": 0.043, "PBEsol": 0.019, "PBEsol on the mesh": 0.04}, "spin_in_its_sphere_in_HSE06": {"s": 0.005, "p": 0.018, "d": 0.001}, "isotropic_a_MHz": {"HSE06": -44.2, "DD-PBE0": -44.8, "r²SCAN": -49.5, "PBEsol": -33.8, "PBEsol on the mesh": -40.5}, "axial_b_MHz": {"HSE06": -5.87, "DD-PBE0": -5.19, "r²SCAN": -5.58, "PBEsol": -1.97, "PBEsol on the mesh": -5.2}, "principal_values_in_HSE06_MHz": [-55.9, -38.6, -38.0], "axis_of_b_in_HSE06": "-0.55 -0.49 0.68"}, {"nucleus": "²⁹Si", "count": 2, "caution": "Some of these results are doubtful; see the notes after them.", "place_Å": "-1.15 3.96 -2.32", "from_the_nearest_atom_with_the_most_spin_Å": 3.16, "neighbours": "4 Si at 2.33 to 2.36 Å", "spin_on_each_atom": {"HSE06": 0.036, "DD-PBE0": 0.036, "r²SCAN": 0.036, "PBEsol": 0.023, "PBEsol on the mesh": 0.035}, "spin_in_its_sphere_in_HSE06": {"s": 0.004, "p": 0.013, "d": 0.001}, "isotropic_a_MHz": {"HSE06": -34.6, "DD-PBE0": -29.7, "r²SCAN": -35.5, "PBEsol": -14.1, "PBEsol on the mesh": -25.8}, "axial_b_MHz": {"HSE06": -4.81, "DD-PBE0": -4.79, "r²SCAN": -4.76, "PBEsol": -3.06, "PBEsol on the mesh": -4.42}, "principal_values_in_HSE06_MHz": [-44.2, -30.3, -29.3], "axis_of_b_in_HSE06": "-0.58 -0.57 0.58", "notes_on_the_results": {"caution": ["Between the one k-point and the mesh, PBEsol differs by over a third in this shell's largest hyperfine coupling, so every method is rough there."]}}, {"nucleus": "²⁹Si", "count": 1, "caution": "Some of these results are doubtful; see the notes after them.", "place_Å": "-0.12 0.12 -1.25", "from_the_nearest_atom_with_the_most_spin_Å": 1.83, "neighbours": "1 C at 1.83 Å, 3 Si at 2.33 to 2.48 Å and 1 In at 2.74 Å", "spin_on_each_atom": {"HSE06": 0.011, "DD-PBE0": 0.016, "r²SCAN": 0.006, "PBEsol": 0.018, "PBEsol on the mesh": 0.021}, "spin_in_its_sphere_in_HSE06": {"s": -0.004, "p": -0.012, "d": 0.014}, "isotropic_a_MHz": {"HSE06": 38.9, "DD-PBE0": 30.3, "r²SCAN": 36.1, "PBEsol": 13.4, "PBEsol on the mesh": 20.0}, "axial_b_MHz": {"HSE06": -1.25, "DD-PBE0": -0.8, "r²SCAN": -1.32, "PBEsol": 0.09, "PBEsol on the mesh": -0.4}, "principal_values_in_HSE06_MHz": [40.9, 39.5, 36.4], "axis_of_b_in_HSE06": "-0.24 0.24 0.94", "notes_on_the_results": {"caution": ["Between the one k-point and the mesh, PBEsol differs by over a third in this shell's largest hyperfine coupling, so every method is rough there."]}}, {"nucleus": "²⁹Si", "count": 1, "caution": "Some of these results are doubtful; see the notes after them.", "place_Å": "-0.79 0.79 1.05", "from_the_nearest_atom_with_the_most_spin_Å": 1.8, "neighbours": "1 C at 1.80 Å, 3 Si at 2.33 to 2.48 Å and 1 In at 3.02 Å", "spin_on_each_atom": {"HSE06": 0.007, "DD-PBE0": 0.011, "r²SCAN": 0.002, "PBEsol": 0.007, "PBEsol on the mesh": 0.016}, "spin_in_its_sphere_in_HSE06": {"s": -0.004, "p": -0.012, "d": 0.014}, "isotropic_a_MHz": {"HSE06": 36.7, "DD-PBE0": 25.5, "r²SCAN": 29.0, "PBEsol": 8.5, "PBEsol on the mesh": 17.6}, "axial_b_MHz": {"HSE06": -1.15, "DD-PBE0": -0.81, "r²SCAN": -1.25, "PBEsol": -0.31, "PBEsol on the mesh": -0.37}, "principal_values_in_HSE06_MHz": [37.9, 37.8, 34.4], "axis_of_b_in_HSE06": "-0.35 0.35 0.87", "notes_on_the_results": {"caution": ["Between the one k-point and the mesh, PBEsol differs by over a third in this shell's largest hyperfine coupling, so every method is rough there."]}}, {"nucleus": "²⁹Si", "count": 2, "place_Å": "1.62 1.25 -2.31", "from_the_nearest_atom_with_the_most_spin_Å": 3.41, "neighbours": "4 Si at 2.33 to 2.36 Å", "spin_on_each_atom": {"HSE06": 0.038, "DD-PBE0": 0.04, "r²SCAN": 0.041, "PBEsol": 0.031, "PBEsol on the mesh": 0.037}, "spin_in_its_sphere_in_HSE06": {"s": 0.003, "p": 0.016, "d": 0.001}, "isotropic_a_MHz": {"HSE06": -26.5, "DD-PBE0": -24.4, "r²SCAN": -29.7, "PBEsol": -16.1, "PBEsol on the mesh": -21.7}, "axial_b_MHz": {"HSE06": -5.34, "DD-PBE0": -5.57, "r²SCAN": -5.57, "PBEsol": -4.4, "PBEsol on the mesh": -4.99}, "principal_values_in_HSE06_MHz": [-37.2, -21.4, -20.9], "axis_of_b_in_HSE06": "0.60 0.57 -0.56"}, {"nucleus": "²⁹Si", "count": 1, "caution": "Some of these results are doubtful; see the notes after them.", "place_Å": "-2.55 2.55 -1.09", "from_the_nearest_atom_with_the_most_spin_Å": 1.81, "neighbours": "1 C at 1.81 Å and 3 Si at 2.33 to 2.39 Å", "spin_on_each_atom": {"HSE06": 0.015, "DD-PBE0": 0.021, "r²SCAN": 0.011, "PBEsol": 0.02, "PBEsol on the mesh": 0.027}, "spin_in_its_sphere_in_HSE06": {"s": -0.003, "p": -0.009, "d": 0.011}, "isotropic_a_MHz": {"HSE06": 29.2, "DD-PBE0": 21.9, "r²SCAN": 25.6, "PBEsol": 7.83, "PBEsol on the mesh": 14.1}, "axial_b_MHz": {"HSE06": 1.07, "DD-PBE0": 1.15, "r²SCAN": 1.31, "PBEsol": 0.99, "PBEsol on the mesh": 1.24}, "principal_values_in_HSE06_MHz": [31.4, 28.9, 27.4], "axis_of_b_in_HSE06": "0.54 -0.54 0.64", "notes_on_the_results": {"caution": ["Between the one k-point and the mesh, PBEsol differs by over a third in this shell's largest hyperfine coupling, so every method is rough there."]}}], "agreement_between_methods": {"about": "Each is against HSE06. The overlap is 1 − Σ|s − s′|/Σ(|s| + |s′|) over all atoms, and is 1 where their spins are the same. The counts and the mean are over the shells above that have a principal value of 5 MHz or more in HSE06, and the mean is of the changes' sizes, in the principal value whose axis lies nearest to that of HSE06's largest.", "DD-PBE0": {"overlap_of_the_atoms'_spins": 0.9, "shells_with_the_same_sign_of_a": "7 of 7", "same_strongest_shell": true, "mean_change_in_the_largest_principal_value_percent": 16}, "r²SCAN": {"overlap_of_the_atoms'_spins": 0.96, "shells_with_the_same_sign_of_a": "7 of 7", "same_strongest_shell": true, "mean_change_in_the_largest_principal_value_percent": 12}, "PBEsol": {"overlap_of_the_atoms'_spins": 0.55, "shells_with_the_same_sign_of_a": "7 of 7", "same_strongest_shell": true, "mean_change_in_the_largest_principal_value_percent": 57}}, "host_crystal": {"space_group": "Fd-3m", "primitive_cell_Å": ["0.0000 2.7221 -2.7221", "-2.7221 -2.7221 0.0000", "0.0000 2.7221 2.7221"], "supercell_matrix": [[-3, -6, -3], [-3, 0, 3], [-3, 0, -3]], "nearest_image_Å": 16.3}, "run_times": ["a rough start in PBEsol or PBEsol+U, an HSE06 relaxation, and the couplings in HSE06 and then in the three other methods, and in PBEsol on a mesh, in VASP (217 atoms): 5,767 s on 32 vCPUs (Intel Xeon)."]}